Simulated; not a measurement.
{"formula": "ZnBeS2", "space_group": "P3m1", "property": "lattice thermal conductivity", "of": {"temperature_K": 300}, "method": {"name": "the phonons' Boltzmann equation with three-phonon, four-phonon and isotope scattering, and wave-like tunnelling between branches, on forces from r²SCAN", "program": "The DFT code, phono3py 4.13 and FourPhonon 1.3, with our own scripts for the force constants", "known_error": "In our test of r²SCAN near 300 K on 44 crystals that are bonded in three dimensions, it lay typically 13% above single crystals' measured values and 50% above polycrystals', and one in ten was off by a factor of 2."}, "notes": ["Zn and Be are ordered here on sites with like surroundings, over which a real sample may mix them at random. The conductivity is the ordered model's. Scattering by disorder is left out, so the disordered alloy's may be several times lower, above all where it mixes unlike masses.", "The conductivity is a mean over directions, for the perfect lattice as it is at 0 K, whether or not that survives to this temperature.", "The force constants were fitted to the forces in 150 randomly displaced supercells, with Born charges found by perturbation theory with r²SCAN.", "The strongest bonds set the cubic forces' share, which says little of a loosely held atom.", "The carriers' medians are weighted by the heat that each mode carries, and that of the free path needn't be the product of the other two. These medians follow whichever modes still carry the heat, so more scattering can raise them.", "Branches are counted from the lowest at each wavevector.", "The phonons' mesh has 3,971 wavevectors, and a listed mode's share of the heat is that of all its equivalent wavevectors together. The modes nearest Γ also stand for the longer waves that the mesh misses, so their shares, and those of the lowest frequencies, depend on the mesh.", "The grains' walls are taken to scatter every phonon. The values by axis within one grain include tunnelling.", "An element's sites are numbered in the order in which the structure lists them.", "Wavevectors q are in the reciprocal axes of the conventional cell.", "The remaining notes are on the crystal's structure and ground state.", "The gap in r²SCAN is typically 20 to 30% too narrow, by our tests."], "caution": "The crystal's structure or ground state is in some doubt; see the notes after the results.", "structure": {"cell": {"a": 3.62, "c": 5.992}, "sites": [["Zn", "1a", 0, 0, 0], ["Be", "1b", "1/3", "2/3", 0.4965], ["S", "1a", 0, 0, 0.3864], ["S", "1b", "1/3", "2/3", 0.8468]], "relaxed_in": "r²SCAN", "starting_structure": "a calculated one from the Alexandria database"}, "values": {"conductivity_W_per_m_K": 27, "conductivity_by_axis_W_per_m_K": {"a": 29, "b": 29, "c": 23}, "isotopically_pure_conductivity_W_per_m_K": 29, "conductivity_in_100_nm_grains_W_per_m_K": 12, "conductivity_by_axis_within_one_100_nm_grain_W_per_m_K": {"a": 14, "b": 14, "c": 7.1}, "frequency_below_which_heat_is_carried_in_100_nm_grains_cm-1": {"50%": 113, "90%": 237}, "percent_of_heat_by_the_lowest_three_branches_in_100_nm_grains": 60, "lattice_thermal_diffusivity_mm2_per_s": 13, "isochoric_heat_capacity_MJ_per_m3_K": 2.02, "heat_carriers": {"median_free_path_nm": 170, "median_speed_km_per_s": 3.4, "median_lifetime_ps": 40, "percent_of_heat_capacity_that_carries_half_the_heat": 0.75}, "frequency_below_which_heat_is_carried_cm-1": {"50%": 65, "90%": 197}, "percent_of_heat_by_frequency_cm-1": {"0 to 25": 18, "25 to 50": 25, "50 to 75": 13, "75 to 100": 14, "100 to 125": 8, "125 to 150": 5, "150 to 175": 3, "175 to 200": 4, "200 to 225": 4, "225 to 250": 2, "over 250": 3}, "percent_of_heat_by_branch": {"1": 26, "2": 32, "3": 23, "4": 10, "5": 7, "6": 1, "7 to 12": 2}, "modes_that_carry_the_most_heat": [{"branch": 2, "at": "q = (1/19, 0, 0)", "equivalent_wavevectors": 6, "frequency_cm-1": 20, "speed_km_per_s": 3.6, "lifetime_ps": 990, "percent_of_heat": 8.2}, {"branch": 1, "at": "q = (1/19, 0, 0)", "equivalent_wavevectors": 6, "frequency_cm-1": 20, "speed_km_per_s": 3.4, "lifetime_ps": 440, "percent_of_heat": 3.2}, {"branch": 2, "at": "q = (0, 0, 1/11)", "equivalent_wavevectors": 2, "frequency_cm-1": 17, "speed_km_per_s": 3.3, "lifetime_ps": 1400, "percent_of_heat": 3.1}, {"branch": 1, "at": "q = (0, 0, 1/11)", "equivalent_wavevectors": 2, "frequency_cm-1": 17, "speed_km_per_s": 3.3, "lifetime_ps": 1400, "percent_of_heat": 3.1}, {"branch": 3, "at": "q = (1/19, 0, 0)", "equivalent_wavevectors": 6, "frequency_cm-1": 36, "speed_km_per_s": 6.2, "lifetime_ps": 120, "percent_of_heat": 3.0}, {"branch": 1, "at": "q = (0, 1/19, 1/11)", "equivalent_wavevectors": 6, "frequency_cm-1": 27, "speed_km_per_s": 3.4, "lifetime_ps": 470, "percent_of_heat": 2.9}, {"branch": 3, "at": "q = (1/19, 0, 1/11)", "equivalent_wavevectors": 6, "frequency_cm-1": 49, "speed_km_per_s": 6.3, "lifetime_ps": 120, "percent_of_heat": 2.5}, {"branch": 3, "at": "q = (0, 1/19, 1/11)", "equivalent_wavevectors": 6, "frequency_cm-1": 48, "speed_km_per_s": 6.3, "lifetime_ps": 100, "percent_of_heat": 2.1}], "heat_capacity_weighted_anharmonic_linewidth_percent_of_frequency": 0.76, "cubic_forces_at_classical_thermal_displacements_percent_of_harmonic": 17, "four_phonon_percent_of_heat_carrying_phonons_scattering": 8, "tunnelling_percent_of_conductivity": 0}, "ground_state": {"method": "r²SCAN", "program": "dft", "energy_above_hull_meV_per_atom": 56, "magnetic_order": "none"}, "notes_on_the_results": {"notes": ["The conductivity would be 9% higher without four-phonon scattering, and 2% lower in the relaxation-time approximation.", "Our own correction for the longest sound waves, which phono3py's mesh samples poorly, gives 13% of the conductivity.", "By the fitted force constants, the lowest optical mode at Γ is 114 cm⁻¹, moving the atoms mostly perpendicular to c, with 61% of its kinetic energy on S (56% on S1), 26% on Zn and 14% on Be; and the lowest mode of the waves that double the cell, at A, is 65 cm⁻¹, moving the atoms mostly perpendicular to c, with 68% of its kinetic energy on Zn and 30% on S (28% on S2). A mode can be low because its atoms are heavy, so these shares needn't show which atom is held most loosely.", "A separate calculation of its harmonic spectrum, by frozen waves, found no imaginary mode at its own wavevectors.", "The remaining notes are on the crystal's structure and ground state.", "Another structure of this formula, one from the Materials Project in space group R3m, lies 5 meV per atom below the crystal."]}, "run_times": {"this_property": ["Drawing of randomly displaced supercells: 1 s on 4 vCPUs (AMD EPYC).", "r²SCAN single point, 144 runs: from 7 s (16 atoms, 3×3×3 k-mesh) to 16 s (28 atoms, 20 k-points) on 4 vCPUs, summing to 26 min.", "r²SCAN single point, 10 runs (32 atoms): from 6 s (18 k-points) to 11 s (36 k-points) on 16 vCPUs, summing to 82 s.", "r²SCAN DFPT permittivity and Born charges with their ground state (4 atoms, 196 k-points, further k-points of its own for the field's response): 16 s on 4 vCPUs (AMD EPYC).", "phono3py and FourPhonon, phonon Boltzmann transport with three-phonon scattering and randomly sampled four-phonon processes, after a fit of force constants to given forces (4 atoms, 3,971 three-phonon q-points): 4.5 min on 16 vCPUs (AMD EPYC).", "Together these used 3.3 vCPU-hours."]}}